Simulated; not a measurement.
{"property": "hyperfine couplings of a paramagnetic defect, as ESR and ENDOR would see them", "host": "wurtzite AlN", "formula": "AlN", "defect": "a vacancy of N", "symbol": "v_N", "charge": 2, "spin_S": "1/2", "method": "Every coupling is calculated by DFT, and not measured, in the plane-wave PAW program VASP 6.6.1 (a patched build), with the tensors as in Szász, Hornos, Marsman and Gali (Phys. Rev. B 88, 075202). Each is under its method's name: the screened hybrid HSE06; DD-PBE0, an unscreened hybrid with a share of 1/ε∞ = 0.236 of exact exchange (with ε∞ from r²SCAN in our DFT code); the meta-GGA r²SCAN; or the GGA PBEsol. With less exact exchange a trapped carrier tends to spread further. The cell has 160 sites, on r²SCAN's lattice from our DFT code, with the Γ point alone, a cutoff of 400 eV and the PAW files Al_GW and N. The starting structure and the spin came from an earlier search over sites, shapes and spins, in r²SCAN and HSE06 in our DFT code. HSE06 relaxed it at that spin, aiming at forces under 0.05 eV/Å. Each method was then made self-consistent at that one structure and spin, from HSE06's orbitals. To show the one k-point's error, which is probably smaller in the hybrids, PBEsol was also run on a 2×2×2 Monkhorst–Pack mesh. The contact term includes VASP's perturbative term for the core's polarisation at N, which VASP finds with a GGA's potential in every method. It leaves out the frozen core's polarisation at Al. The calculation is scalar-relativistic, with no spin–orbit coupling, and so has no g shift and no orbital term. It has no vibrations either. Nuclear spins, moments and abundances are from EasySpin's table, after Stone (IAEA INDC(NDS)-0658 and 0650).", "lab_check": "For nuclei other than transition-metal guests' own, the method passed its check against 73 measured couplings of 45 centres: HSE06's median error in a coupling's size was 7%, with 65 within 30%. DD-PBE0's was 7%, r²SCAN's 10% and PBEsol's 19%. HSE06's median error in 16 measured quadrupole couplings' sizes was 8%, and 58 of 71 centres had the point group of their source's model. Signs weren't checked, and many of the measured values were read from abstracts or from others' tables. Another 8 measured centres have no finished calculation.", "known_error": "In tests in HSE06 on a few centres, the largest coupling of the atom with the most spin changed by up to 7% in a cell twice as large (5 centres, in SiC, AlN, Si₃N₄ and HfO₂), by up to 3% with a higher cutoff and finer grids (9 centres), and by under 1% when relaxed further (10). In the first two of those tests, weaker couplings changed by up to 11% and 6%. All of those were at the Γ point. For five more centres in smaller cells of InGaZnO₄, In₂O₃ and ZnO, three of them at a mean-value point, the higher cutoff and finer grids changed none by over 4%. In narrower gaps the spin reaches further, and the errors are larger: for Se⁺ in Si, in PBEsol, 512 sites on a mesh changed the nearest Si's coupling by about 20%, and a weaker one by over a factor of two. Each PAW file was tested on a few small radicals or free ions, against all-electron X2C in PySCF in the same functional, with the coupling's operator by our own code. Each isotope below has VASP's error in a for the worst test with s-like spin, and for the worst with pure p or d spin, whose a comes from polarisation alone, where there was such a test. Those errors are percentages of the all-electron HSE06 value, and a positive one lies on the side away from zero. With p or d spin, much of r²SCAN's and PBEsol's difference from HSE06 in a is this error in the core's treatment, so b and the atoms' spins compare the functionals more fairly. The field gradients weren't tested in that way. Quadrupole couplings of B, Zn, Ga, Ge and In may be somewhat off. Searching 61 defects again, with three times the random moves, found a lower state at 7 of their 183 stable charges (4%).", "definitions": "Couplings are for H = S·A·I, with the state's whole spin S, and include the sign of the isotope's magnetic moment. The isotropic part a is the contact term. The axial part b is half of the dipolar principal value of largest size, so an axial tensor has a + 2b along its axis and a − b across it. At g = 2, 28.0 MHz splits a line by 1 mT. Vzz is the electric field gradient's principal value of largest size, and η is |Vxx − Vyy|/|Vzz|. In the methods other than HSE06, b and Vzz are from the principal values whose axes lie nearest to HSE06's. An atom's spin is the net spin, in electrons, of all the space that is nearer to it than to any other atom, so a vacancy's is shared among its neighbours. The parts by angular momentum are those within its PAW sphere, which misses much of a diffuse orbital and can take in some of a neighbour's. Places are in Å from the defect's middle. They and the axes are in the Cartesian frame of the primitive cell below. A small v is a vacancy.", "notes": ["The quadrupole coupling of Al may be somewhat too small, through its PAW file."], "structure_in_HSE06": {"in_words": "A 4-fold site of N is empty.", "atoms_as_element_x_y_z_spin": ["Al 1.72 1.00 0.65 0.20", "Al 0.00 -1.99 0.65 0.20", "Al -1.72 1.00 0.65 0.20", "Al 0.00 0.00 -2.42 0.08"]}, "spin_on_all_atoms_by_element": {"HSE06": {"Al": 0.72, "N": 0.28}, "DD-PBE0": {"Al": 0.72, "N": 0.28}, "r²SCAN": {"Al": 0.7, "N": 0.3}, "PBEsol": {"Al": 0.7, "N": 0.29}, "PBEsol on the mesh": {"Al": 0.69, "N": 0.32}}, "isotopes": {"²⁷Al": {"I": "5/2", "γ/2π_MHz/T": 11.103, "Q_barn": 0.1466, "natural_abundance_percent": 100.0, "tests_on_radicals": {"with s-like spin": {"all_electron_a_in_HSE06_MHz": 640, "VASP's_error_percent": {"HSE06": -1, "r²SCAN": -5, "PBEsol": 0}}, "with pure p spin": {"all_electron_a_in_HSE06_MHz": -118, "VASP's_error_percent": {"HSE06": 4, "r²SCAN": 11, "PBEsol": -4}}, "VASP's_error_in_b_in_HSE06_percent": 0}}, "¹⁴N": {"I": "1", "γ/2π_MHz/T": 3.078, "Q_barn": 0.02044, "natural_abundance_percent": 99.632, "tests_on_radicals": {"with s-like spin": {"all_electron_a_in_HSE06_MHz": 127, "VASP's_error_percent": {"HSE06": 2, "r²SCAN": 13, "PBEsol": 5}}, "with pure p spin": {"all_electron_a_in_HSE06_MHz": 26.2, "VASP's_error_percent": {"HSE06": 6, "r²SCAN": 67, "PBEsol": 22}}, "VASP's_error_in_b_in_HSE06_percent": 3}}}, "about_the_shells": "No symmetry was imposed on the runs. The approximate point group has those of the crystal's operations that keep the nearby atoms within 0.07 Å (0.2 Å in a flexible network, if its bonds match), and the main spins and their couplings within 15%, in HSE06 or on a mesh if one was run. Spins and tensors are averaged over it, since the supercell and its k-point often have less symmetry than the defect. Where they split like nuclei by more than that, the group found is too low. A shell is the nuclei of one element that lie about as far from the defect's middle and whose principal values match within about 5% of the largest, by symmetry or by chance. Its values are their mean, and its place, neighbours and axis are those of one of them. Only the defect's own atoms, those with the most spin and the most strongly coupled are given, and none that lies nearly as close to the defect's image in the next cell. The values are for one frozen structure, whose spin can be gathered on fewer atoms than ESR finds. A real centre that hops or tunnels between like distortions shows their average, and one on another of the host's sites may differ.", "approximate_point_group": "C3v", "shells": [{"nucleus": "²⁷Al", "count": 3, "role": "the one with the most spin in HSE06", "place_Å": "-1.72 1.00 0.65", "neighbours": "3 N at 1.83 to 1.84 Å", "spin_on_each_atom": {"HSE06": 0.201, "DD-PBE0": 0.2, "r²SCAN": 0.196, "PBEsol": 0.192, "PBEsol on the mesh": 0.189}, "spin_in_its_sphere_in_HSE06": {"s": 0.006, "p": 0.026, "d": 0.007}, "isotropic_a_MHz": {"HSE06": 44.9, "DD-PBE0": 44.2, "r²SCAN": 56.1, "PBEsol": 56.3, "PBEsol on the mesh": 50.7}, "axial_b_MHz": {"HSE06": 11.6, "DD-PBE0": 11.6, "r²SCAN": 11.5, "PBEsol": 11.4, "PBEsol on the mesh": 11.4}, "principal_values_in_HSE06_MHz": [68.2, 33.4, 33.1], "axis_of_b_in_HSE06": "0.82 -0.47 -0.33", "quadrupole_coupling_eQVzz/h_MHz": {"HSE06": 24.3, "DD-PBE0": 24.3, "r²SCAN": 23.0, "PBEsol": 23.2, "PBEsol on the mesh": 23.1}, "η_in_HSE06": 0.11}, {"nucleus": "²⁷Al", "count": 1, "place_Å": "0.00 0.00 -2.42", "from_the_nearest_atom_with_the_most_spin_Å": 3.66, "neighbours": "3 N at 1.82 Å", "spin_on_each_atom": {"HSE06": 0.075, "DD-PBE0": 0.075, "r²SCAN": 0.069, "PBEsol": 0.074, "PBEsol on the mesh": 0.074}, "spin_in_its_sphere_in_HSE06": {"s": -0.001, "p": 0.004, "d": 0.003}, "isotropic_a_MHz": {"HSE06": -8.17, "DD-PBE0": -8.35, "r²SCAN": -6.59, "PBEsol": -2.31, "PBEsol on the mesh": -1.95}, "axial_b_MHz": {"HSE06": 2.6, "DD-PBE0": 2.59, "r²SCAN": 2.38, "PBEsol": 2.74, "PBEsol on the mesh": 2.84}, "principal_values_in_HSE06_MHz": [-10.8, -10.8, -2.97], "axis_of_b_in_HSE06": "0.00 0.00 1.00", "quadrupole_coupling_eQVzz/h_MHz": {"HSE06": 28.4, "DD-PBE0": 28.4, "r²SCAN": 27.1, "PBEsol": 27.1, "PBEsol on the mesh": 27.1}, "η_in_HSE06": 0.0}, {"nucleus": "²⁷Al", "count": 1, "place_Å": "0.00 0.00 3.09", "from_the_nearest_atom_with_the_most_spin_Å": 3.14, "neighbours": "4 N at 1.88 to 1.89 Å", "spin_on_each_atom": {"HSE06": 0.005, "DD-PBE0": 0.005, "r²SCAN": 0.003, "PBEsol": 0.006, "PBEsol on the mesh": 0.006}, "spin_in_its_sphere_in_HSE06": {"s": 0.001, "p": -0.001}, "isotropic_a_MHz": {"HSE06": 9.21, "DD-PBE0": 9.33, "r²SCAN": 10.2, "PBEsol": 10.9, "PBEsol on the mesh": 13.3}, "axial_b_MHz": {"HSE06": 0.38, "DD-PBE0": 0.39, "r²SCAN": 0.31, "PBEsol": 0.46, "PBEsol on the mesh": 0.44}, "principal_values_in_HSE06_MHz": [9.97, 8.82, 8.82], "axis_of_b_in_HSE06": "0.00 0.00 1.00", "quadrupole_coupling_eQVzz/h_MHz": {"HSE06": -0.76, "DD-PBE0": -0.75, "r²SCAN": -0.64, "PBEsol": -0.61, "PBEsol on the mesh": -0.63}, "η_in_HSE06": 0.0}, {"nucleus": "¹⁴N", "count": 3, "place_Å": "1.55 0.90 2.49", "from_the_nearest_atom_with_the_most_spin_Å": 1.84, "neighbours": "4 Al at 1.84 to 1.91 Å", "spin_on_each_atom": {"HSE06": 0.031, "DD-PBE0": 0.031, "r²SCAN": 0.033, "PBEsol": 0.032, "PBEsol on the mesh": 0.032}, "spin_in_its_sphere_in_HSE06": {"s": 0.002, "p": 0.021}, "isotropic_a_MHz": {"HSE06": 5.25, "DD-PBE0": 5.2, "r²SCAN": 6.1, "PBEsol": 4.51, "PBEsol on the mesh": 3.52}, "core's_part_of_a_in_HSE06_MHz": -1.5, "axial_b_MHz": {"HSE06": 1.68, "DD-PBE0": 1.69, "r²SCAN": 1.85, "PBEsol": 1.64, "PBEsol on the mesh": 1.66}, "principal_values_in_HSE06_MHz": [8.61, 3.61, 3.54], "axis_of_b_in_HSE06": "0.50 0.29 0.81", "quadrupole_coupling_eQVzz/h_MHz": {"HSE06": 0.46, "DD-PBE0": 0.46, "r²SCAN": 0.48, "PBEsol": 0.45, "PBEsol on the mesh": 0.43}, "η_in_HSE06": 0.17}, {"nucleus": "²⁷Al", "count": 6, "caution": "Some of these results are doubtful; see the notes after them.", "place_Å": "3.12 3.61 0.59", "from_the_nearest_atom_with_the_most_spin_Å": 2.97, "neighbours": "4 N at 1.87 to 1.92 Å", "spin_on_each_atom": {"HSE06": 0.003, "DD-PBE0": 0.003, "r²SCAN": 0.003, "PBEsol": 0.003, "PBEsol on the mesh": 0.003}, "spin_in_its_sphere_in_HSE06": {"s": 0.001, "p": 0.001}, "isotropic_a_MHz": {"HSE06": 7.23, "DD-PBE0": 7.33, "r²SCAN": 7.84, "PBEsol": 8.32, "PBEsol on the mesh": 4.45}, "axial_b_MHz": {"HSE06": 0.51, "DD-PBE0": 0.51, "r²SCAN": 0.56, "PBEsol": 0.51, "PBEsol on the mesh": 0.55}, "principal_values_in_HSE06_MHz": [8.25, 6.79, 6.66], "axis_of_b_in_HSE06": "0.85 0.34 0.40", "quadrupole_coupling_eQVzz/h_MHz": {"HSE06": 3.19, "DD-PBE0": 3.2, "r²SCAN": 3.1, "PBEsol": 3.1, "PBEsol on the mesh": 3.07}, "η_in_HSE06": 0.97, "notes_on_the_results": {"caution": ["Between the one k-point and the mesh, PBEsol differs by over a third in this shell's largest hyperfine coupling, so every method is rough there."]}}, {"nucleus": "¹⁴N", "count": 6, "place_Å": "-3.10 0.00 -0.01", "from_the_nearest_atom_with_the_most_spin_Å": 1.83, "neighbours": "4 Al at 1.83 to 1.92 Å", "spin_on_each_atom": {"HSE06": 0.019, "DD-PBE0": 0.019, "r²SCAN": 0.02, "PBEsol": 0.019, "PBEsol on the mesh": 0.021}, "spin_in_its_sphere_in_HSE06": {"s": 0.001, "p": 0.012}, "isotropic_a_MHz": {"HSE06": 3.46, "DD-PBE0": 3.43, "r²SCAN": 4.01, "PBEsol": 3.11, "PBEsol on the mesh": 2.1}, "core's_part_of_a_in_HSE06_MHz": -0.84, "axial_b_MHz": {"HSE06": 1.0, "DD-PBE0": 1.01, "r²SCAN": 1.12, "PBEsol": 0.96, "PBEsol on the mesh": 1.1}, "principal_values_in_HSE06_MHz": [5.46, 2.48, 2.46], "axis_of_b_in_HSE06": "1.00 -0.09 0.03", "quadrupole_coupling_eQVzz/h_MHz": {"HSE06": 0.42, "DD-PBE0": 0.42, "r²SCAN": 0.44, "PBEsol": 0.4, "PBEsol on the mesh": 0.39}, "η_in_HSE06": 0.53}, {"nucleus": "¹⁴N", "count": 3, "place_Å": "-1.58 0.91 -2.51", "from_the_nearest_atom_with_the_most_spin_Å": 3.17, "neighbours": "4 Al at 1.82 to 1.93 Å", "spin_on_each_atom": {"HSE06": 0.016, "DD-PBE0": 0.017, "r²SCAN": 0.018, "PBEsol": 0.017, "PBEsol on the mesh": 0.017}, "spin_in_its_sphere_in_HSE06": {"s": 0.001, "p": 0.01}, "isotropic_a_MHz": {"HSE06": 2.42, "DD-PBE0": 2.4, "r²SCAN": 2.83, "PBEsol": 2.22, "PBEsol on the mesh": 1.65}, "core's_part_of_a_in_HSE06_MHz": -0.73, "axial_b_MHz": {"HSE06": 0.85, "DD-PBE0": 0.86, "r²SCAN": 1.03, "PBEsol": 0.85, "PBEsol on the mesh": 0.86}, "principal_values_in_HSE06_MHz": [4.12, 1.57, 1.56], "axis_of_b_in_HSE06": "0.51 -0.29 0.81", "quadrupole_coupling_eQVzz/h_MHz": {"HSE06": 0.33, "DD-PBE0": 0.33, "r²SCAN": 0.36, "PBEsol": 0.33, "PBEsol on the mesh": 0.3}, "η_in_HSE06": 0.79}, {"nucleus": "²⁷Al", "count": 3, "place_Å": "-1.61 0.93 -4.44", "from_the_nearest_atom_with_the_most_spin_Å": 5.1, "neighbours": "4 N at 1.86 to 1.93 Å", "spin_on_each_atom": {"HSE06": 0.002, "DD-PBE0": 0.002, "r²SCAN": 0.002, "PBEsol": 0.002, "PBEsol on the mesh": 0.002}, "spin_in_its_sphere_in_HSE06": {"p": 0.001}, "isotropic_a_MHz": {"HSE06": 2.85, "DD-PBE0": 2.9, "r²SCAN": 3.31, "PBEsol": 3.35, "PBEsol on the mesh": 2.16}, "axial_b_MHz": {"HSE06": 0.42, "DD-PBE0": 0.43, "r²SCAN": 0.49, "PBEsol": 0.45, "PBEsol on the mesh": 0.46}, "principal_values_in_HSE06_MHz": [3.69, 2.48, 2.36], "axis_of_b_in_HSE06": "0.00 0.00 1.00", "quadrupole_coupling_eQVzz/h_MHz": {"HSE06": 6.63, "DD-PBE0": 6.64, "r²SCAN": 6.44, "PBEsol": 6.4, "PBEsol on the mesh": 6.34}, "η_in_HSE06": 0.7}], "agreement_between_methods": {"about": "Each is against HSE06. The overlap is 1 − Σ|s − s′|/Σ(|s| + |s′|) over all atoms, and is 1 where their spins are the same. The counts and the mean are over the shells above that have a principal value of 5 MHz or more in HSE06, and the mean is of the changes' sizes, in the principal value whose axis lies nearest to that of HSE06's largest. DD-PBE0 has nearly HSE06's share of exact exchange in this host, so their agreement is little test.", "DD-PBE0": {"overlap_of_the_atoms'_spins": 1.0, "shells_with_the_same_sign_of_a": "6 of 6", "same_strongest_shell": true, "mean_change_in_the_largest_principal_value_percent": 1}, "r²SCAN": {"overlap_of_the_atoms'_spins": 0.97, "shells_with_the_same_sign_of_a": "6 of 6", "same_strongest_shell": true, "mean_change_in_the_largest_principal_value_percent": 13}, "PBEsol": {"overlap_of_the_atoms'_spins": 0.97, "shells_with_the_same_sign_of_a": "6 of 6", "same_strongest_shell": true, "mean_change_in_the_largest_principal_value_percent": 20}}, "host_crystal": {"space_group": "P6_3mc", "primitive_cell_Å": ["3.1071 0.0000 0.0000", "-1.5536 2.6908 0.0000", "0.0000 0.0000 4.9789"], "supercell_matrix": [[-4, 0, 0], [1, -2, 2], [2, 5, 0]], "nearest_image_Å": 12.4}, "run_times": ["a rough start in PBEsol or PBEsol+U, an HSE06 relaxation, and the couplings in HSE06 and then in the three other methods, and in PBEsol on a mesh, in VASP (159 atoms): 2,254 s on 16 vCPUs (AMD EPYC)."]}